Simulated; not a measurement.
{"formula": "MnPd9Te2", "space_group": "P4/mmm", "property": "electric field gradients and quadrupole couplings", "method": {"name": "r²SCAN", "program": "our DFT code", "known_error": "In our tests on 74 crystals, none a known magnet or with a U, 83 quadrupole couplings lay typically 10% from the measured ones, but small ones can be far off, and in four salts with nearly degenerate d orbitals Fe's Mössbauer splittings were mostly 1.6 to 3 times too large."}, "notes": ["The gradients are for atoms at rest. Vzz is the tensor's principal value of largest size. A coupling is the size of eQVzz/h, for the isotope's tabulated quadrupole moment Q (Stone, IAEA, INDC(NDS)-0833, 2021). A site's number counts its element's sites in the structure's order.", "Spin–orbit coupling is left out, which can move the gradients at and beside Te. In our tests it moved some heavy elements' by next to nothing, and Bi's in Bi₂Se₃ by over half.", "The gradients are those of the magnetic state, whose order, uneven filling of the orbitals or slight distortion can give a site a gradient or an asymmetry that the structure's symmetry forbids. Where it makes a site's atoms differ, the largest is given. An NQR line leaves out the hyperfine field of that order, which would split it.", "The remaining notes are on the crystal's structure and ground state.", "r²SCAN can give a metal moments that are too large, or that the real one lacks, and can choose the wrong order."], "caution": "Some of these results are doubtful; see the notes after them.", "structure": {"cell": {"a": 4.022, "c": 11.939}, "sites": [["Mn", "1a", 0, 0, 0], ["Pd", "1c", 0.5, 0.5, 0], ["Pd", "2e", 0, 0.5, 0.5], ["Pd", "2h", 0.5, 0.5, 0.334], ["Pd", "4i", 0, 0.5, 0.1591], ["Te", "2g", 0, 0, 0.3222]], "relaxed_in": "r²SCAN", "starting_structure": "a calculated one from the Alexandria database"}, "values": {"sites": {"Mn": {"Vzz_1e21_V_per_m2": 0.86, "asymmetry": 0.0, "Vzz_axis": "along c", "isotope": "55Mn", "quadrupole_coupling_size_MHz": 6.85, "highest_NQR_line_MHz": 2.05}, "Pd1": {"Vzz_1e21_V_per_m2": -2.63, "asymmetry": 0.0, "isotope": "105Pd", "quadrupole_coupling_size_MHz": 41.9, "highest_NQR_line_MHz": 12.6}, "Pd2": {"Vzz_1e21_V_per_m2": -8.97, "asymmetry": 0.08, "isotope": "105Pd", "quadrupole_coupling_size_MHz": 143, "highest_NQR_line_MHz": 42.9}, "Pd3": {"Vzz_1e21_V_per_m2": -8.05, "asymmetry": 0.0, "isotope": "105Pd", "quadrupole_coupling_size_MHz": 129, "highest_NQR_line_MHz": 38.6}, "Pd4": {"Vzz_1e21_V_per_m2": -6.49, "asymmetry": 0.25, "isotope": "105Pd", "quadrupole_coupling_size_MHz": 104, "highest_NQR_line_MHz": 30.7}, "Te": {"Vzz_1e21_V_per_m2": 6.36, "asymmetry": 0.0}}}, "ground_state": {"method": "r²SCAN", "program": "our DFT code", "energy_above_hull_meV_per_atom": 79, "magnetic_order": "ferromagnetic"}, "notes_on_the_results": {"notes": ["By Löwdin's projections, Mn's d orbitals hold 5.38 electrons, and dxy + dx²−y² − (dxz + dyz)/2 − dz² is +0.01, with z along the axis of Vzz. These counts move charge from anions to cations, so they compare only between sites with like neighbours, and to about 0.03 electron. A positive imbalance makes Vzz more positive, but uneven p orbitals, which aren't counted, often outweigh it.", "The gradient at Pd1, Pd2, Pd3 and Pd4 is what is left of large parts that cancel. In our repeats of gradients over 0.3 × 10²¹ V/m² that passed our other checks, our DFT code's and VASP's sizes differed by over a quarter at 3 of 36 sites of Pd and 12 of 55 of Pt.", "At Pd1, Pd2, Pd3, Pd4 and Te, a coarser mesh of k-points may change the gradient by up to a quarter, or by 0.04 × 10²¹ V/m² where it is small."]}, "run_times": {"this_property": ["Our DFT code, r²SCAN single point with electric field gradients, 2 runs (12 atoms, spin-polarised): 47 s (432 k-points) and 55 s (968 k-points) on 16 vCPUs (Intel Xeon).", "Our DFT code, r²SCAN single point (12 atoms, 864 k-points, spin-polarised): 88 s on 16 vCPUs (Intel Xeon).", "Together these used 51 vCPU-minutes."]}}